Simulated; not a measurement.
{"conductor": "TaN (rock salt)", "space_group": "Fm-3m (225)", "shape": "a free-standing wire along [110]", "atoms_in_the_bare_cut's_repeat": "Ta2N2", "nominal_diameter_nm_at_r²SCAN's_lattice": 0.42, "series": ["The wires of TaN (rock salt) along [110]"], "about": "The ballistic conductance counts the channels that are open along the current, with the atoms at rest. It's the most that this perfect periodic structure could pass, with ideal contacts, and isn't a resistivity: a real line conducts far less once it's longer than a mean free path, and roughness can scatter its surface's states most.", "method": "Plane-wave PAW DFT in VASP, in r²SCAN, PBEsol and RPBE, at 450 eV, with the datasets N and Ta_pv, about 11 Å of vacuum and no dipole correction. The structure is r²SCAN's, and in PBEsol and RPBE it's scaled evenly to that method's own bulk volume, without being relaxed again. The self-consistent run, which gives the work function, has a Gaussian smearing of 0.06 eV, and k-points that span 150 Å or more. In its fixed potential we took the bands and their slopes at 102 k-points in r²SCAN, on a mesh that is 10 times as fine near the Fermi level. Our own script then continued each level linearly across its cell of that mesh, found the chemical potential at 300 K, and averaged the number of open channels over the electrons' energies. The bulk's values are calculated likewise, along the same direction. The nominal diameter and cross-section are those of a cylinder that holds the conductor's atoms at the bulk's mean volume for an atom. The excess energy is at 0 K, over as much of the bulk crystal as its atoms make. 1 fΩ m² is 10⁻¹⁵ Ω m², and one quantum is 77.5 µS.", "structure_found_by": "Of the round cuts of about this diameter through the crystal, we took the one that breaks the fewest bonds for its girth and keeps near the formula, by a count of bonds and not by DFT. It keeps r²SCAN's bulk lattice along its axis, in the shortest repeat. PBEsol relaxed all its atoms, both as cut and from a shaken start with no symmetry. The shaken one ended 0.016 eV lower, and r²SCAN then relaxed that. Longer repeats and other packings weren't searched, so it needn't be the lowest form, and a real wire might reconstruct or break up. r²SCAN's relaxation has 0.1 eV of smearing, and k-points that span 80 Å or more. With those it also tried a start with parallel moments and one with mixed signs. The cell is 0.055 eV lower with moments, so it was relaxed again with them. r²SCAN's final run at that structure had a largest moment of 0.31 μB and a conductance along [110] of 0.0245 per fΩ m². Another start ended in a different state, 25.6 meV higher, with a largest moment of 0.31 μB. We then relaxed the wire once more from that start, with k-points that span 150 Å and the final run's smearing, and with each stage taking the last one's density. On those k-points it ended 8 meV below the earlier structure, which wasn't relaxed again, and on the final run's it lay 8 meV below the first state. The results are all at this last structure, where the other methods start from its moments, and take a start from larger ones only if it ends over 3 meV lower. Another magnetic order may be lower still.", "tests": "Our sums gave free electrons' exact conductance within 1% in one, two and three dimensions, but they can miscount at a node or a small gap, usually upwards, unless the mesh there is very fine. Several metals' bulk conductances are within about 1% of those that a second code, our DFT code, gave by another method, and CoSi's and CuAl2's within 3%. A finer mesh moved most tested bulks' by at most about 1%. In six wires, of Cu, Ru, Mo, NiAl, CoSi and NbAs, a cutoff of 600 eV, 5 Å more vacuum or denser k-points in the self-consistent run moved r²SCAN's conductance by at most 1.3%, its excess energy by 0.2% and its work function by 0.09 eV (2%). Two other settings matter more. ", "lab_check": "The conductance hasn't been checked against measurements. The work functions missed our check, on 24 clean faces of ten elements, in films of 1.5 nm or more, against Derry, Kern and Worth's recommended values (as arXiv:1902.07811 quotes them). On average r²SCAN's were 0.28 eV (5.9%) off, PBEsol's 0.20 eV (4.2%) and RPBE's 0.41 eV (8.7%), mostly too low, where our mark was 5%. Their changes between faces were 38 to 43% off, against a mark of 35%, though about 89% had the right sign.", "doubts": ["Some of these results are doubtful; see the notes after them."], "results": {"r²SCAN": {"ballistic_conductance_along": {"[110]": {"in_quanta_of_2e2_over_h": 2.0, "per_area_of_the_cross_section_per_fOhm_m2": 1.13, "the_bulk's_per_fOhm_m2": 1.65, "over_the_bulk's": 0.686, "quanta_with_the_chemical_potential_shifted_by_eV": {"-0.2": 2.12, "-0.1": 1.87, "+0.1": 1.98, "+0.2": 1.54}, "percent_in_the_up_spin": 75, "conductivity_over_the_bulk's_if_all_states_had_one_lifetime": 0.525}}, "density_of_states_at_the_chemical_potential_per_eV_and_atom_of_the_conductor": 0.271, "the_bulk's_density_of_states": 0.388, "work_function_eV": 4.13, "excess_energy_eV_per_atom": 1.636, "excess_energy_per_nominal_surface_J_m2": 2.57, "moments_in_the_atoms'_spheres_muB": {"least": 0.02, "most": 0.33, "sum": 0.7}}, "PBEsol": {"lengths_scaled_by": 0.9947, "ballistic_conductance_along": {"[110]": {"in_quanta_of_2e2_over_h": 2.09, "per_area_of_the_cross_section_per_fOhm_m2": 1.19, "the_bulk's_per_fOhm_m2": 1.67, "over_the_bulk's": 0.716, "quanta_with_the_chemical_potential_shifted_by_eV": {"-0.2": 2.75, "-0.1": 1.81, "+0.1": 3.08, "+0.2": 3.86}, "percent_in_the_up_spin": 69, "conductivity_over_the_bulk's_if_all_states_had_one_lifetime": 0.434}}, "density_of_states_at_the_chemical_potential_per_eV_and_atom_of_the_conductor": 0.54, "the_bulk's_density_of_states": 0.391, "work_function_eV": 4.11, "excess_energy_eV_per_atom": 1.826, "excess_energy_per_nominal_surface_J_m2": 2.9, "moments_in_the_atoms'_spheres_muB": {"least": 0.02, "most": 0.32, "sum": 0.68}, "another_state_of_the_spins": {"from": "the relaxation's own state, so the values above are from larger starting moments", "the_cell's_energy_over_the_state_above_eV": 0.01, "moments_muB": {"least": 0.0, "most": 0.12, "sum": 0.24}, "check": "With k-points that span 150 Å, starting from larger moments lowered the cell by 9.81 meV at best, perhaps in another state. That is over 3 meV, so the lower state is taken.", "conductance_per_area_per_fOhm_m2": {"[110]": 2.47}}}, "RPBE": {"lengths_scaled_by": 1.0086, "ballistic_conductance_along": {"[110]": {"in_quanta_of_2e2_over_h": 2.12, "per_area_of_the_cross_section_per_fOhm_m2": 1.18, "the_bulk's_per_fOhm_m2": 1.62, "over_the_bulk's": 0.73, "quanta_with_the_chemical_potential_shifted_by_eV": {"-0.2": 2.28, "-0.1": 1.73, "+0.1": 2.79, "+0.2": 3.27}, "percent_in_the_up_spin": 69, "conductivity_over_the_bulk's_if_all_states_had_one_lifetime": 0.502}}, "density_of_states_at_the_chemical_potential_per_eV_and_atom_of_the_conductor": 0.44, "the_bulk's_density_of_states": 0.413, "work_function_eV": 4.01, "excess_energy_eV_per_atom": 1.376, "excess_energy_per_nominal_surface_J_m2": 2.12, "moments_in_the_atoms'_spheres_muB": {"least": 0.02, "most": 0.34, "sum": 0.72}, "another_state_of_the_spins": {"from": "the relaxation's own state, so the values above are from larger starting moments", "the_cell's_energy_over_the_state_above_eV": 0.062, "moments_muB": "none", "conductance_per_area_per_fOhm_m2": {"[110]": 2.71}}}, "PBEsol+SOC": {"no_result": "It's magnetic in PBEsol, and we added spin–orbit coupling only where there are no moments."}}, "agreement_on_the_conductance_per_area": {"[110]": {"range_across_methods_as_percent_of_their_mean": 5, "it_is": "below the bulk's in every method"}}, "inside_the_wire": {"about": "In r²SCAN. The shares of the conductance along [110] weigh each state by its projections on the atoms' spheres, which favour d orbitals.", "a_bond_joins_atoms_of_the_ideal_cut_within_A": 2.64, "percent_of_the_bulk's_bonds_lost": 50, "mean_change_in_a_bond's_length_percent": -8.5, "widest_distance_across_between_nuclei_A": 2.7, "percent_of_atoms_that_lost_a_bond": 100, "percent_of_the_conductance_on_those": 100}, "structure_in_r²SCAN": {"repeat_A": [[3.111, 0.0, 0.0]], "currents'_directions": {"[110]": [1.0, 0.0, 0.0]}, "atoms_A": [["Ta", 0.062, 2.925, 4.921], ["N", 1.625, 2.089, 5.702], ["Ta", 1.545, 3.949, 6.829], ["N", -0.019, 4.785, 6.048]], "their_moments_muB": [0.33, 0.02, 0.33, 0.02]}, "notes_on_the_results": {"doubts": ["Ideal rock-salt TaN, our reference, is unstable: the interior of its thicker (100) and (110) films relaxed away from it. Such a distortion may be part of this wire's differences from the bulk.", "It has moments in r²SCAN, unlike the bulk in these runs. r²SCAN tends to overestimate a metal's moments, so they may be too large or spurious.", "In r²SCAN two starts ended in different states of the spins, and this is the lowest that we found.", "In PBEsol and RPBE two starts ended in different states of the spins. "]}, "run_times": ["r²SCAN relaxation of a bulk crystal, in VASP, 2 runs (2 atoms): 19 to 34 s each on 16 vCPUs (AMD EPYC, Intel Xeon).", "r²SCAN bands of a bulk crystal, in VASP (2 atoms): 285 s on 16 vCPUs (Intel Xeon).", "PBEsol relaxation of a bulk crystal, in VASP, 2 runs (2 atoms): 20 to 42 s each on 16 vCPUs (AMD EPYC, Intel Xeon).", "PBEsol bands of a bulk crystal, in VASP (2 atoms): 101 s on 16 vCPUs (Intel Xeon).", "RPBE relaxation of a bulk crystal, in VASP, 2 runs (2 atoms): 15 to 23 s each on 16 vCPUs (AMD EPYC).", "RPBE bands of a bulk crystal, in VASP (2 atoms): 81 s on 16 vCPUs (AMD EPYC).", "PBEsol bands with spin–orbit coupling of a bulk crystal, in VASP (2 atoms): 402 s on 16 vCPUs (Intel Xeon).", "PBEsol relaxation of a wire, in VASP, 2 runs (4 atoms): 53 to 114 s each on 16 vCPUs (AMD EPYC).", "r²SCAN relaxation of a wire, in VASP, 2 runs (4 atoms): 169 to 286 s each on 16 vCPUs (AMD EPYC, Intel Xeon).", "r²SCAN single point of a wire, in VASP, 6 runs (4 atoms): 85 to 198 s each on 16 vCPUs (AMD EPYC, Intel Xeon).", "r²SCAN relaxation of a wire, in VASP, which ended unfinished (4 atoms): 277 s on 16 vCPUs (AMD EPYC).", "r²SCAN bands of a wire, in VASP (4 atoms): 544 s on 16 vCPUs (AMD EPYC).", "r²SCAN single point of a bulk crystal, in VASP (2 atoms): 237 s on 16 vCPUs (AMD EPYC).", "PBEsol bands of a wire, in VASP, 4 runs (4 atoms): 179 to 250 s each on 16 vCPUs (AMD EPYC, Intel Xeon).", "PBEsol single point of a wire, in VASP, 5 runs (4 atoms): 50 to 94 s each on 16 vCPUs (AMD EPYC).", "PBEsol single point of a bulk crystal, in VASP (2 atoms): 99 s on 16 vCPUs (AMD EPYC).", "RPBE bands of a wire, in VASP, 3 runs (4 atoms): 183 to 195 s each on 16 vCPUs (Intel Xeon).", "RPBE single point of a wire, in VASP, 2 runs (4 atoms): 68 to 74 s each on 16 vCPUs (AMD EPYC).", "RPBE single point of a bulk crystal, in VASP (2 atoms): 93 s on 16 vCPUs (AMD EPYC).", "r²SCAN relaxation and then bands of a wire, in VASP (4 atoms): 1,280 s on 16 vCPUs (AMD EPYC)."]}